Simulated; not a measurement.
{"formula": "C14H14O2S2", "space_group": "C2/c", "property": "orbital make-up of the electronic states", "method": {"name": "r²SCAN+rVV10, with Löwdin's projections of the states", "program": "our DFT code", "known_error": "In our tests on 61 crystals, our DFT code and VASP agreed within 0.05 eV on a centre and 1 point on a share nine times in ten, but another choice of orbitals often changes a share by 10 to 60% of itself, and typically moves a centre by 0.1 eV, or by 0.3 for an early metal's d and 0.7 for a metal's p."}, "notes": ["Our DFT code projects the states on free atoms' orbitals, made orthogonal by Löwdin's method, and our own script averages over energy, so counts and shares are approximate.", "A shell's centre is the mean energy of the middle 80% of its filled states, over all its element's atoms, and its marks are the means around their 10% and 90% points. Its count includes its share of the bonds, so a formally empty shell has one too.", "Energies are from the valence-band top, and states are counted down to −12 eV. A shell may have gaps between its marks, so its centre is a mean and needn't be a level. Weight in a distant band can pull a mark far out, and the centre too.", "The shares of the highest filled and the lowest empty state are means over any states that are degenerate with them. Those within 0.3 eV can differ, since a flatter band nearby can outweigh that state.", "The rest of the states lies in shells that aren't named, such as most elements' outer s, or in no orbital, as between the atoms.", "The remaining notes are on the crystal's structure and ground state.", "In a crystal of molecules, the gap in r²SCAN+rVV10 was typically 35 to 45% narrower than by G₀W₀ in our tests."], "caution": "Some of these results are doubtful; see the notes after them.", "structure": {"cell": {"a": 17.401, "b": 8.941, "c": 8.824, "beta": 117.01}, "sites": [["C", "8f", 0.0341, 0.242, 0.2297], ["C", "8f", 0.0352, 0.0367, 0.7308], ["C", "8f", 0.0656, 0.104, 0.2117], ["C", "8f", 0.0906, 0.1433, 0.7043], ["C", "8f", 0.1354, 0.3758, 0.9302], ["C", "8f", 0.1477, 0.0619, 0.6707], ["C", "8f", 0.2194, 0.1045, 0.6345], ["H", "8f", 0.0612, 0.3451, 0.2106], ["H", "8f", 0.0977, 0.3192, 0.9831], ["H", "8f", 0.1315, 0.4961, 0.9459], ["H", "8f", 0.2026, 0.34, 0.9941], ["H", "8f", 0.2063, 0.0714, 0.5057], ["H", "8f", 0.2291, 0.2251, 0.6475], ["H", "8f", 0.2214, 0.4522, 0.2774], ["O", "8f", 0.1334, 0.088, 0.1742], ["S", "8f", 0.089, 0.3386, 0.7041]], "relaxed_in": "r²SCAN+rVV10", "starting_structure": "a measured one from the Crystallography Open Database"}, "values": {"filled_shells": {"C 2p": {"electrons_per_atom": 2.8, "centre_eV": -5.43, "lower_mark_eV": -9.4, "upper_mark_eV": -1.5}, "H 1s": {"electrons_per_atom": 0.7, "centre_eV": -5.85, "lower_mark_eV": -10.0, "upper_mark_eV": -3.6}, "O 2p": {"electrons_per_atom": 4.2, "centre_eV": -6.11, "lower_mark_eV": -10.4, "upper_mark_eV": -2.9}, "S 3p": {"electrons_per_atom": 4.0, "centre_eV": -2.75, "lower_mark_eV": -6.6, "upper_mark_eV": -0.3}}, "shares_within_0.3_eV_of_the_valence_band_top_percent": {"C 2p": 55, "S 3p": 35, "H 1s": 4, "O 2p": 4, "the rest": 2}, "shares_within_0.3_eV_of_the_conduction_band_bottom_percent": {"C 2p": 83, "O 2p": 6, "H 1s": 5, "S 3p": 1, "the rest": 5}, "shares_of_the_highest_filled_state_percent": {"C 2p": 47, "S 3p": 44, "O 2p": 4, "H 1s": 3, "the rest": 2}, "shares_of_the_lowest_empty_state_percent": {"C 2p": 82, "H 1s": 7, "O 2p": 6, "the rest": 5}}, "ground_state": {"method": "r²SCAN+rVV10", "program": "our DFT code", "energy_above_hull_meV_per_atom": 178, "magnetic_order": "none"}, "notes_on_the_results": {"notes": ["What a shell has below the lowest energy that is counted, as in the 2s bands of N, O and F, is left out, so its count can be short. That limit may run through a band here, so the marks and centres of H 1s and O 2p may depend on it.", "The remaining notes are on the crystal's structure and ground state.", "Its volume ends 8% smaller than in the measured structure from which it began. The calculation leaves out thermal and zero-point expansion."]}, "run_times": {"this_property": ["Our DFT code, r²SCAN+rVV10 single point with density of states (64 atoms, 4×4×4 k-mesh, 7×7×7 k-mesh for the density of states): 2.1 min on 16 vCPUs (Intel Xeon)."]}}